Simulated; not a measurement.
{"formula": "Cs2MgGe3Se8", "space_group": "P2_12_12_1", "property": "relaxed structure and ground state", "method": {"name": "r²SCAN", "program": "VASP 6.6.1", "in_general": "The crystal is relaxed with density functional theory in VASP, a plane-wave PAW code, using r²SCAN, a meta-GGA functional, with spin. DFT starts from a learned potential's guess (PET-MAD or PET-OMat) where that lies near the starting structure, and from the starting structure too where the guess goes far. A few collinear magnetic orders are tried wherever a moment survives, and the relaxation keeps the starting symmetry unless such an order lowers it. All this is at 0 K, for perfectly ordered crystals, without zero-point energy, spin–orbit coupling, a Hubbard U or long-range dispersion forces. VASP gives the energies, forces and stresses, and our own optimiser moves the atoms and the cell, with the stress corrected for the finite cutoff."}, "values": {"volume_Å3_per_atom": 32.69, "density_g_per_cm3": 4.14, "formation_energy_eV_per_atom": -0.851, "cohesive_energy_eV_per_atom": 3.35, "band_gap_eV": 1.96, "least_direct_gap_eV": 1.96, "magnetic_order": "none"}, "structure": {"cell": {"a": 7.748, "b": 13.145, "c": 17.975}, "sites": [["Cs", "4a", 0.2263, 0.1973, 0.349], ["Cs", "4a", 0.2418, 0.1268, 0.9455], ["Mg", "4a", 0.0161, -0.0022, 0.6517], ["Ge", "4a", 0.0175, 0.5284, 0.3463], ["Ge", "4a", 0.2336, 0.5497, 0.6783], ["Ge", "4a", 0.2395, 0.5535, 0.0177], ["Se", "4a", 0.0021, 0.4106, 0.4504], ["Se", "4a", 0.0032, 0.919, 0.2623], ["Se", "4a", 0.006, 0.1181, 0.7648], ["Se", "4a", 0.0144, 0.112, 0.5342], ["Se", "4a", 0.2161, 0.3748, 0.6387], ["Se", "4a", 0.2295, 0.129, 0.151], ["Se", "4a", 0.2341, 0.3783, 0.0558], ["Se", "4a", 0.2372, 0.3717, 0.8442]], "relaxed_in": "r²SCAN", "starting_structure": "a measured one from the Crystallography Open Database", "before_relaxation": {"space_group": "P2_12_12_1", "cell": {"a": 7.663, "b": 12.724, "c": 17.772}, "sites": [["Cs", "4a", 0.2306, 0.1874, 0.3483], ["Cs", "4a", 0.2442, 0.1261, 0.9462], ["Mg", "4a", 0.0193, 0.001, 0.6524], ["Ge", "4a", 0.0168, 0.5255, 0.3467], ["Ge", "4a", 0.235, 0.5501, 0.6776], ["Ge", "4a", 0.2399, 0.56, 0.017], ["Se", "4a", 0, 0.4027, 0.4497], ["Se", "4a", 0.0038, 0.9127, 0.2622], ["Se", "4a", 0.0089, 0.1212, 0.7677], ["Se", "4a", 0.0154, 0.1207, 0.5353], ["Se", "4a", 0.221, 0.3694, 0.6402], ["Se", "4a", 0.2285, 0.1313, 0.1501], ["Se", "4a", 0.2341, 0.3796, 0.053], ["Se", "4a", 0.2365, 0.3719, 0.8435]]}}, "measured": ["Measured at an unlisted temperature: a = 7.663 Å, b = 12.724 Å and c = 17.772 Å (Morris et al., Chemistry of Materials, 2013; COD 4001805). The relaxed volume is 5.7% larger. In the measured cell, the relaxed fractional coordinates put every atom within 0.14 Å of its measured place. One Cs atom's nearest Cs in the measured crystal lies at 4.36 Å, and in the relaxed one those two lie 4.61 Å apart. Either the calculation or the measurement may be at fault, since published coordinates are often much less sure than the cell."], "notes_on_the_results": {"notes": ["Relaxed Cs₂MgGe₃Se₈: space group P2_12_12_1, 56 atoms in the primitive cell, 32.69 Å³ per atom, 4.14 g/cm³", "Neighbours: Cs1 has 10 Se at 3.67 to 4.42 Å [1 more Se at 4.88 Å]. Cs2 has 9 Se at 3.70 to 4.00 Å. Mg has 4 Se (1 at 2.57, 2 at 2.58 and 1 at 2.59 Å) [MgSe₄ tetrahedron, angles 100 to 115°]. Ge1, Ge2 and Ge3 have 4 Se at 2.30 to 2.43 Å [GeSe₄ tetrahedron, angles 96 to 117°]. Se1 has 2 Ge at 2.39 and 2.43 Å (103° apart) and 3 Cs (1 at 3.77, 1 at 3.89 and 1 at 4.42 Å). Se2 and Se7 have 2 Ge at 2.38 to 2.43 Å (83 to 102° apart) and 3 Cs at 3.81 to 4.34 Å. Se3 and Se6 have 1 Ge at 2.30 to 2.33 Å, 1 Mg at 2.58 Å and 2 Cs at 3.67 to 3.84 Å. Se4 has 1 Ge at 2.31 Å, 1 Mg at 2.59 Å and 3 Cs (1 at 3.88, 1 at 3.96 and 1 at 4.00 Å). Se5 has 2 Ge at 2.40 and 2.41 Å (83° apart) and 2 Cs at 3.92 and 4.07 Å. Se8 has 1 Ge at 2.31 Å, 1 Mg at 2.57 Å and 1 Cs at 3.70 Å. The shortest Ge–Ge distance is 3.20 Å and Mg–Ge 3.68 Å.", "Formation energy: −0.851 eV per atom, from bcc Cs (space group Im-3m), hcp Mg (space group P6_3/mmc), Ge (space group Fd-3m) and trigonal Se (space group P3_121).", "Magnetism: no moments survive from a start with parallel spins.", "Band gap (r²SCAN): 1.96 eV, direct, at a point near k = (0, 0.17, 0). Here k is in the reciprocal axes of the conventional cell."]}, "run_times": {"this_calculation": ["The learned potential PET-MAD, first guess at the structure, which DFT may not use (56 atoms): 18 s on 4 vCPUs (AMD EPYC).", "VASP, r²SCAN single point, 2 runs (56 atoms): 16 min (4 k-points, spin-polarised, light settings) and 25 min (12 k-points) on 16 vCPUs (AMD EPYC).", "The learned potential PET-OMat, finite-difference Hessian to precondition DFT's relaxation (56 atoms): 14 s on 4 vCPUs (Intel Xeon).", "VASP, r²SCAN relaxation (56 atoms, 4 k-points, 3 steps): 75 min on 16 vCPUs (AMD EPYC).", "VASP, r²SCAN single point with band energies (56 atoms, 6 k-points, bands at 53 k-points): 2.4 h on 16 vCPUs (AMD EPYC).", "Together these used 69 vCPU-hours."]}}